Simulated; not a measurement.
{"formula": "Eu2SiO4", "space_group": "P2_1/c", "property": "electric field gradients and quadrupole couplings", "method": {"name": "r²SCAN", "program": "dft", "known_error": "In our tests on 74 crystals, none a known magnet or with a U, 83 quadrupole couplings lay typically 10% from the measured ones, but small ones can be far off, and in four salts with nearly degenerate d orbitals Fe's Mössbauer splittings were mostly 1.6 to 3 times too large."}, "notes": ["The gradients are for atoms at rest. Vzz is the tensor's principal value of largest size. A coupling is the size of eQVzz/h, for the isotope's tabulated quadrupole moment Q (Stone, IAEA, INDC(NDS)-0833, 2021). A site's number counts its element's sites in the structure's order.", "Spin–orbit coupling is left out, which can move the gradients at and beside Eu. In our tests it moved some heavy elements' by next to nothing, and Bi's in Bi₂Se₃ by over half.", "We haven't compared a gradient at Eu with measurement, so the known error doesn't cover it.", "The gradients are those of the magnetic state, whose order, uneven filling of the orbitals or slight distortion can give a site a gradient or an asymmetry that the structure's symmetry forbids. Where it makes a site's atoms differ, the largest is given. An NQR line leaves out the hyperfine field of that order, which would split it.", "The remaining notes are on the crystal's structure and ground state.", "r²SCAN can make the volume of a compound of divalent Eu 5% too small.", "r²SCAN puts europium's filled 4f states too high, so the real gap may be much wider than r²SCAN's.", "r²SCAN can choose the wrong magnetic order, or give one to a crystal that really has none."], "caution": "Some of these results are doubtful; see the notes after them.", "structure": {"cell": {"a": 5.655, "b": 7.073, "c": 10.918, "beta": 117.53}, "sites": [["Eu", "4e", 0.0248, -0.0001, 0.3023], ["Eu", "4e", 0.3104, 0.6575, 0.5761], ["Si", "4e", 0.3401, 0.2205, 0.5816], ["O", "4e", 0.1498, 0.176, 0.1385], ["O", "4e", 0.2516, 0.1832, 0.9289], ["O", "4e", 0.2872, 0.5051, 0.0689], ["O", "4e", 0.3453, 0.7351, 0.3187]], "relaxed_in": "r²SCAN", "starting_structure": "a calculated one from the Materials Project"}, "values": {"sites": {"Eu1": {"Vzz_1e21_V_per_m2": 8.26, "asymmetry": 0.95, "isotope": "151Eu", "quadrupole_coupling_size_MHz": 180, "highest_NQR_line_MHz": 48.1}, "Eu2": {"Vzz_1e21_V_per_m2": -12.3, "asymmetry": 0.58, "isotope": "151Eu", "quadrupole_coupling_size_MHz": 269, "highest_NQR_line_MHz": 76.3}, "Si": {"Vzz_1e21_V_per_m2": 1.18, "asymmetry": 0.61}, "O1": {"Vzz_1e21_V_per_m2": 3.52, "asymmetry": 0.29, "Vzz_axis": "towards a neighbouring Si", "isotope": "17O", "quadrupole_coupling_size_MHz": 2.18, "highest_NQR_line_MHz": 0.642}, "O2": {"Vzz_1e21_V_per_m2": 3.45, "asymmetry": 0.44, "Vzz_axis": "towards a neighbouring Si", "isotope": "17O", "quadrupole_coupling_size_MHz": 2.14, "highest_NQR_line_MHz": 0.619}, "O3": {"Vzz_1e21_V_per_m2": 3.89, "asymmetry": 0.57, "Vzz_axis": "towards a neighbouring Si", "isotope": "17O", "quadrupole_coupling_size_MHz": 2.41, "highest_NQR_line_MHz": 0.684}, "O4": {"Vzz_1e21_V_per_m2": 3.43, "asymmetry": 0.55, "Vzz_axis": "towards a neighbouring Si", "isotope": "17O", "quadrupole_coupling_size_MHz": 2.12, "highest_NQR_line_MHz": 0.605}}}, "ground_state": {"method": "r²SCAN", "program": "dft", "energy_above_hull_meV_per_atom": 0, "magnetic_order": "ferromagnetic"}, "notes_on_the_results": {"notes": ["By Löwdin's projections, O1's p orbital along the axis of Vzz holds 1.62 electrons, and the two across it 1.72 each on average; O2's p orbital along the axis of Vzz holds 1.63 electrons, and the two across it 1.72 each on average; O3's p orbital along the axis of Vzz holds 1.62 electrons, and the two across it 1.73 each on average. These counts move charge from anions to cations, so they compare only between sites with like neighbours, and to about 0.03 electron. In our tests an imbalance of under 0.2 electron followed the gradient poorly.", "Where the asymmetry is near 1, Vzz's sign and axis say little."]}, "run_times": {"this_property": ["r²SCAN single point with electric field gradients (28 atoms, 108 k-points, spin-polarised): 85 s on 16 vCPUs (AMD EPYC).", "r²SCAN single point (28 atoms, 108 k-points, spin-polarised): 90 s on 16 vCPUs (AMD EPYC).", "Together these used 47 vCPU-minutes."]}}